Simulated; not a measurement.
{"formula": "Li2Pu2Br7", "space_group": "P-1", "property": "magnetic ground state among collinear orders", "method": {"name": "r²SCAN+rVV10", "program": "dft", "known_error": "On compounds of Ce, Yb and the actinides in our tests, it told rightly whether a magnet has a net moment or is an antiferromagnet in 29 of 41, and gave moments to 30 of 43 that have no magnetic order."}, "notes": ["The moments are spins alone, and a site's is that within a sphere whose radius is about 0.4 of its atom's shortest bond.", "The values with spin–orbit coupling rest on a further run, with no atom moved and the spins started along c. All the others leave it out. A small change in an actinide's spin doesn't show that the coupling matters little.", "A partly filled 5f shell has several states in r²SCAN, and a calculation can end in one that is up to 0.1 eV per atom above the lowest, with another gap and another ranking of the magnetic orders. An order of the 5f electrons can distort a crystal far more here than it really does: in our tests it strained a cubic one by 3.5%. In our tests, r²SCAN put plutonium's dihalides, Pu₂Cl₅ and Pu₂Br₅ 50 to 150 meV per atom below mixtures of the metal and the trihalide. That is doubtful, since a study of the phase diagram of Pu and PuCl₃ found no lower chloride (Los Alamos report LADC-5728).", "The moments on plutonium are the spins alone, without the orbital moment, which opposes the spin and is usually as large or larger. The real moments on plutonium, and their order, may be quite different, or they may vanish. With five 5f electrons plutonium's real moment is about 1 μB at most, and with six it is zero, so a larger spin here doesn't mean a larger real moment.", "r²SCAN puts the filled 5f levels of plutonium too high and the empty ones too low, so the real gap may be much wider than r²SCAN's, as it was by 1.5 to 2 eV in our tests of three dioxides."], "caution": "Some of these results are doubtful; see the notes after them.", "structure": {"cell": {"a": 7.294, "b": 7.402, "c": 10.837, "alpha": 100.08, "beta": 97.1, "gamma": 119.1}, "sites": [["Li", "2i", 0.1747, 0.1559, 0.2172], ["Pu", "2i", 0.3285, 0.6696, 0.4977], ["Br", "1a", 0, 0, 0], ["Br", "2i", 0.0521, 0.7488, 0.6424], ["Br", "2i", 0.2904, 0.9282, 0.3328], ["Br", "2i", 0.4592, 0.4745, 0.6775]], "relaxed_in": "r²SCAN+rVV10", "starting_structure": "a calculated one from the Alexandria database"}, "values": {"magnetic_order": "ferromagnetic", "kind_of_order_is_decided_in_this_method": false, "net_moment_μB_per_formula_unit": 11.0, "magnetisation_T": 0.26, "site_moments_μB": {"Pu": 5.17}, "with_spin_orbit": {"sizes_of_spin_moments_μB": {"Pu": 5.01}, "net_spin_moment_μB_per_formula_unit": 10.72}, "without_it_on_the_same_k_points": {"sizes_of_spin_moments_μB": {"Pu": 5.17}, "net_spin_moment_μB_per_formula_unit": 11.0}, "list_of_orders_from_another_structure_or_filling": [{"order": "spins opposed in half of the Pu–Pu pairs at 4.26 Å, none at 4.28 Å and half at 10.70 Å", "energy_meV_per_magnetic_atom": -27}, {"order": "spins opposed in all of the Pu–Pu pairs at 4.26 Å, none at 4.28 Å and all at 10.70 Å", "energy_meV_per_magnetic_atom": -24}, {"order": "spins opposed in all of the Pu–Pu pairs at 4.26 Å, none at 4.28 Å and none at 10.70 Å", "energy_meV_per_magnetic_atom": -24}, {"order": "spins opposed in half of the Pu–Pu pairs at 4.26 Å, all at 4.28 Å and half at 10.70 Å", "energy_meV_per_magnetic_atom": -20}, {"order": "parallel spins", "energy_meV_per_magnetic_atom": 0}]}, "ground_state": {"method": "r²SCAN+rVV10", "program": "dft", "energy_above_hull_meV_per_atom": 139}, "notes_on_the_results": {"notes": ["By their coarse meshes of k-points, the list's energies can be several meV off.", "The crystal's relaxation began in space group C2/m with 11 atoms in the primitive cell, and didn't keep that symmetry.", "The magnetic order is undecided, since an order that lay near or below parallel spins in rougher runs has no final run on this structure. The values are for the lowest that has one.", "This is the lowest state found from 15 collinear starts. The list's distances and energies, per Pu, are from rougher runs with fewer k-points, on the structure to which parallel spins first relaxed. With the two compared states relaxed and with the full k-points, the best other state lies 4.8 meV per Pu higher. The list leaves out further states, from −0.4 up. In the list, the state at 0 is a metal.", "Parallel spins gain 38 meV per Pu by a distortion that changes the crystal's symmetry, to which an opposed order led. Much of that gain may come from another filling of the f orbitals, and not from the atoms' moves.", "Another order, which lay 0.4 meV per Pu below parallel spins in the rougher runs, has no final run on this state's structure. So their lead may be smaller.", "The list is from before parallel spins gained 38 meV per Pu, so its differences hold much of that gain, and aren't couplings of the spins."]}}